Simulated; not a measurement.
{"formula": "Hg2GeSiAs4", "space_group": "I-4", "property": "electronic permittivity and Born charges", "method": {"name": "HSE06 perturbation theory, with the ions held, on the structure from r²SCAN+rVV10", "program": "dft", "known_error": "In our tests of HSE06 on 19 crystals without moments, the electronic permittivity was typically 2% from the measured one, and at worst 35% too low."}, "notes": ["HSE06, or a U, can also open a gap in a crystal that is really a metal, and an insulator's response then doesn't apply to it."], "caution": "The crystal's structure or ground state is in some doubt; see the notes after the results.", "structure": {"cell": {"a": 5.916, "c": 11.156}, "sites": [["Hg", "2a", 0, 0, 0], ["Hg", "2c", 0, 0.5, 0.25], ["Ge", "2b", 0, 0, 0.5], ["Si", "2d", 0, 0.5, 0.75], ["As", "8g", 0.2171, 0.2558, 0.6277]], "relaxed_in": "r²SCAN+rVV10", "starting_structure": "a calculated one from the Open Quantum Materials Database"}, "values": {"electronic_permittivity": null, "refractive_index": null, "principal_refractive_indices": null, "birefringence": null, "reflectance_below_the_gap": null, "electronic_polarisability_Å3_per_formula_unit": null, "electronic_permittivity_tensor": null, "born_charges_e": null}, "ground_state": {"method": "r²SCAN+rVV10", "program": "dft", "energy_above_hull_meV_per_atom": 47, "magnetic_order": "none"}, "notes_on_the_results": {"notes": ["No permittivity is given. The response's own run in HSE06 ended with no gap, or almost none. It had only one start, so its state needn't be the lowest.", "The crystal has no gap in r²SCAN+rVV10, and a separate run found one of 0.10 eV in HSE06. Band gap in HSE06, with spin–orbit coupling: none, or under 0.05 eV, against 0.10 eV without it.", "The remaining notes are on the crystal's structure and ground state.", "The ground state's bands, in r²SCAN+rVV10, touch or overlap only slightly, and that functional can close a real gap."]}, "run_times": {"this_property": ["HSE06 single point (8 atoms, 4×4×4 k-mesh): 23 s on 16 vCPUs (AMD EPYC)."]}}